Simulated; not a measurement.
{"formula": "Ca2AgSbS4", "space_group": "Fmm2", "property": "lattice thermal conductivity", "of": {"temperature_K": 300}, "method": {"name": "harmonic phonons by finite displacements in r²SCAN", "program": "Our DFT code for the forces and phonopy 4.13 for the interpolation, with our own scripts for the force constants and sums", "known_error": "In our tests of r²SCAN, 11 of 136 crystals with a measured structure had an imaginary mode, and in 7 crystals whose lowest mode was at 20i to 73i cm⁻¹, VASP's lay within 9 cm⁻¹ of it."}, "notes": ["Wavevectors q are in the reciprocal axes of the conventional cell.", "The values leave out spin–orbit coupling.", "The remaining notes are on the crystal's structure and ground state.", "r²SCAN puts Cu's and Ag's filled d levels too high, so such a compound's gap is typically 0.6 to 1.1 eV too narrow, and can close."], "values": {"conductivity_W_per_m_K": null}, "structure": {"cell": {"a": 7.994, "b": 11.362, "c": 8.059}, "sites": [["Ag", "4a", 0, 0, 0], ["Ca", "8b", 0.25, 0.25, 0.2162], ["Sb", "4a", 0, 0, 0.4883], ["S", "8c", 0, 0.2444, 0.4684], ["S", "8d", 0.2283, 0, 0.6943]], "relaxed_in": "r²SCAN", "starting_structure": "a calculated one from the Alexandria database"}, "ground_state": {"method": "r²SCAN", "program": "our DFT code", "energy_above_hull_meV_per_atom": 13, "magnetic_order": "none"}, "notes_on_the_results": {"notes": ["No conductivity was calculated, since the Boltzmann equation needs every phonon to be real.", "There are imaginary modes at 4 of the 5 wavevectors that were calculated. The lowest calculated mode is 33i cm⁻¹ at the zone-boundary point q = (0, 0, 1). It has 49% of its kinetic energy on Ag and 46% on S, and moves the atoms mostly along a. S moves furthest. So the crystal would distort at 0 K, unless zero-point motion prevents it. Heat can make such a structure stable, which harmonic phonons can't show."]}, "run_times": {"this_property": ["Our DFT code, r²SCAN single point, 15 runs (8 atoms, 128 k-points): 14 to 24 s each on 4 vCPUs (AMD EPYC), summing to 5.2 min.", "Our DFT code, r²SCAN single point, 48 runs (16 atoms, 64 k-points): 9 to 18 s each on 16 vCPUs (AMD EPYC), summing to 9.4 min.", "Our DFT code, r²SCAN DFPT permittivity and Born charges with their ground state (8 atoms, 128 k-points, 432-point k-mesh for the density and further k-points of its own for the field's response): 63 s on 16 vCPUs (AMD EPYC).", "phonopy, phonon spectrum and thermal properties from given force constants (8 atoms): 2 s on 4 vCPUs (Intel Xeon).", "phonopy, phonon density of states from given force constants (8 atoms): 1 s on 4 vCPUs (Intel Xeon).", "Together these used 3.1 vCPU-hours."]}}